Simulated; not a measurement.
{"formula": "V4O5F7", "space_group": "P1", "property": "Bader charges", "method": {"name": "r²SCAN+U (U = 1 eV on V), with Bader's analysis of the density", "program": "our DFT code", "known_error": "In our tests on over 100 crystals, our DFT code's and VASP's mean charges of an element differed by 0.01 e in the median, and by about 0.3 e at most, in perchlorates, where our DFT code's match a calculation with all the electrons."}, "notes": ["Sites are numbered by element in the order of the structure's list, and are given only where an element's atoms differ by 0.05 e or more.", "A Bader charge is not an oxidation state: in a salt it's usually smaller, and in an alloy it also counts how the atoms share the space.", "Our own script averages the atoms' charges, and gives any maximum of the density on a bond between two like atoms of a non-metal or metalloid to those atoms.", "The remaining notes are on the crystal's structure and ground state.", "In our tests on five chlorides and bromides, the gap in r²SCAN with a U was up to 1.5 eV too narrow. We have tested no fluoride, whose gap may be several eV too narrow.", "r²SCAN+U can choose the wrong magnetic order, or give one to a crystal that really has none.", "A U can give moments to a compound with one d electron that really has none, as it does the metal SrVO₃, and VO₂, whose ions really pair."], "structure": {"cell": {"a": 5.112, "b": 5.242, "c": 8.903, "alpha": 72.96, "beta": 89.68, "gamma": 61.26}, "sites": [["V", "1a", 0, 0, 0], ["V", "1a", 0.2183, 0.5182, 0.7651], ["V", "1a", 0.5417, 0.0157, 0.5031], ["V", "1a", 0.7772, 0.5241, 0.2591], ["O", "1a", 0.0333, 0.7993, 0.8828], ["O", "1a", 0.0864, 0.2904, 0.8549], ["O", "1a", 0.569, 0.2635, 0.3527], ["O", "1a", 0.9003, 0.7812, 0.5917], ["O", "1a", 0.9105, 0.754, 0.1815], ["F", "1a", 0.0826, 0.2499, 0.4419], ["F", "1a", 0.4145, 0.7569, 0.6757], ["F", "1a", 0.4232, 0.7543, 0.0949], ["F", "1a", 0.4573, 0.2549, 0.6412], ["F", "1a", 0.5289, 0.7626, 0.3917], ["F", "1a", 0.5767, 0.29, 0.9351], ["F", "1a", 0.9738, 0.2362, 0.1501]], "relaxed_in": "r²SCAN+U (U = 1 eV on V)", "starting_structure": "a calculated one from the Materials Project"}, "values": {"mean_charges_e": {"V": 2.34, "O": -0.88, "F": -0.71}, "charges_of_unlike_sites_e": {"V1": 2.31, "V2": 2.31, "V3": 2.43, "V4": 2.3}, "mean_basin_volumes_Å3": {"V": 6.8, "O": 14.5, "F": 13.6}}, "ground_state": {"method": "r²SCAN+U", "program": "our DFT code", "energy_above_hull_meV_per_atom": 10, "magnetic_order": "antiferromagnetic"}, "run_times": {"this_property": ["Our DFT code, r²SCAN+U single point with Bader charges (32 atoms, 128 k-points, spin-polarised): 2.2 min on 16 vCPUs (AMD EPYC)."]}}